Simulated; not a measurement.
{"series": "Ions by the loss of Et from AlEtₙ, in the gas", "what_changes": "the number of Et ligands, n", "about": "These values are gathered from the members' own records, and the series may have further members that aren't given here. A pair of members is compared in the methods that have both. The methods disagree on it if two put it in opposite orders, each by more than any stated margin, and it's otherwise too close to tell if one is within that margin. Signs are counted likewise. A percentage is null where the mean size is within the margin. Agreement between methods doesn't show that they're right.", "quantities": [{"quantity": "the threshold at 0 K of dissociative attachment, with the electron on what is lost, in eV", "methods_and_checks": ["A threshold is the least energy that an electron has to bring for the parts at rest, with no barrier or resonance calculated, and a negative one means that the step gives out energy. Single points in PySCF, in a triple-zeta basis with diffuse functions (quadruple zeta for CCSD(T)), on ωB97X-D3(BJ) structures, with a shared spin–orbit shift and, unless the value is vertical, zero-point energy. A member may never have been made. Each ion has the lowest form that any start reached. Other isomers weren't searched for, and may lie lower. Thresholds of attachment aren't checked against measurements."], "members": [{"member": "e⁻ + AlEt → Al + C2H5⁻", "ωB97M-V": 3.06, "PBE0-D3(BJ)": 3.02, "r²SCAN-D4": 2.92, "B2GP-PLYP-D3(BJ)": 3.04, "CCSD(T)": 2.99}, {"member": "e⁻ + AlEt2 → AlEt + C2H5⁻", "ωB97M-V": 1.79, "PBE0-D3(BJ)": 2.13, "r²SCAN-D4": 2.19, "B2GP-PLYP-D3(BJ)": 1.98, "CCSD(T)": 1.85}, {"member": "e⁻ + AlEt3 → AlEt2 + C2H5⁻", "ωB97M-V": 3.6, "PBE0-D3(BJ)": 3.47, "r²SCAN-D4": 3.4, "B2GP-PLYP-D3(BJ)": 3.54, "CCSD(T)": 3.51}], "agreement": {"margin": 0.05, "all methods": {"on_each_member's_sign": {"agree": 3, "disagree": 0}, "on_each_pair's_order": {"agree": 3, "disagree": 0}}, "PBE0-D3(BJ) against ωB97M-V": {"on_each_member's_sign": {"agree": 3, "disagree": 0}, "on_each_pair's_order": {"agree": 3, "disagree": 0}, "mean_difference": 0.0567, "mean_absolute_difference_as_percent_of_the_mean_size": 6.0, "mean_absolute_difference_in_changes_between_members_as_percent_of_their_mean_size": 26.0}, "r²SCAN-D4 against ωB97M-V": {"on_each_member's_sign": {"agree": 3, "disagree": 0}, "on_each_pair's_order": {"agree": 3, "disagree": 0}, "mean_difference": 0.02, "mean_absolute_difference_as_percent_of_the_mean_size": 8.8, "mean_absolute_difference_in_changes_between_members_as_percent_of_their_mean_size": 33.1}, "B2GP-PLYP-D3(BJ) against ωB97M-V": {"on_each_member's_sign": {"agree": 3, "disagree": 0}, "on_each_pair's_order": {"agree": 3, "disagree": 0}, "mean_difference": 0.0367, "mean_absolute_difference_as_percent_of_the_mean_size": 3.2, "mean_absolute_difference_in_changes_between_members_as_percent_of_their_mean_size": 13.8}, "CCSD(T) against ωB97M-V": {"on_each_member's_sign": {"agree": 3, "disagree": 0}, "on_each_pair's_order": {"agree": 3, "disagree": 0}, "mean_difference": -0.0333, "mean_absolute_difference_as_percent_of_the_mean_size": 2.6, "mean_absolute_difference_in_changes_between_members_as_percent_of_their_mean_size": 8.3}}}, {"quantity": "the threshold at 0 K of dissociative ionisation, in eV", "methods_and_checks": ["A threshold is the least energy that an electron has to bring for the parts at rest, with no barrier or resonance calculated, and a negative one means that the step gives out energy. Single points in PySCF, in a triple-zeta basis with diffuse functions (quadruple zeta for CCSD(T)), on ωB97X-D3(BJ) structures, with a shared spin–orbit shift and, unless the value is vertical, zero-point energy. A member may never have been made. Each ion has the lowest form that any start reached. Other isomers weren't searched for, and may lie lower. The check that follows covers only the members that are marked as within it. On 16 measured thresholds of dissociative ionisation (of halomethanes, three hydrides and three carbonyls), ωB97M-V is off by a mean of 0.25 eV (2.1%), which passes the limit of 3% that was set beforehand, as do its trends."], "members": [{"member": "e⁻ + AlEt → Al⁺ + C2H5 + 2 e⁻", "ωB97M-V": 8.48, "PBE0-D3(BJ)": 8.72, "r²SCAN-D4": 8.65, "B2GP-PLYP-D3(BJ)": 8.58, "CCSD(T)": 8.74}, {"member": "e⁻ + AlEt2 → AlEt⁺ + C2H5 + 2 e⁻", "ωB97M-V": 8.97, "PBE0-D3(BJ)": 9.07, "r²SCAN-D4": 9.01, "B2GP-PLYP-D3(BJ)": 9.03, "CCSD(T)": 9.19}, {"member": "e⁻ + AlEt3 → AlEt2⁺ + C2H5 + 2 e⁻", "ωB97M-V": 9.26, "PBE0-D3(BJ)": 9.16, "r²SCAN-D4": 9.11, "B2GP-PLYP-D3(BJ)": 9.18, "CCSD(T)": 9.36}], "agreement": {"margin": 0.05, "all methods": {"on_each_member's_sign": {"agree": 3, "disagree": 0}, "on_each_pair's_order": {"agree": 3, "disagree": 0}}, "PBE0-D3(BJ) against ωB97M-V": {"on_each_member's_sign": {"agree": 3, "disagree": 0}, "on_each_pair's_order": {"agree": 3, "disagree": 0}, "mean_difference": 0.08, "mean_absolute_difference_as_percent_of_the_mean_size": 1.6, "mean_absolute_difference_in_changes_between_members_as_percent_of_their_mean_size": 43.6}, "r²SCAN-D4 against ωB97M-V": {"on_each_member's_sign": {"agree": 3, "disagree": 0}, "on_each_pair's_order": {"agree": 3, "disagree": 0}, "mean_difference": 0.02, "mean_absolute_difference_as_percent_of_the_mean_size": 1.3, "mean_absolute_difference_in_changes_between_members_as_percent_of_their_mean_size": 41.0}, "B2GP-PLYP-D3(BJ) against ωB97M-V": {"on_each_member's_sign": {"agree": 3, "disagree": 0}, "on_each_pair's_order": {"agree": 3, "disagree": 0}, "mean_difference": 0.0267, "mean_absolute_difference_as_percent_of_the_mean_size": 0.9, "mean_absolute_difference_in_changes_between_members_as_percent_of_their_mean_size": 23.1}, "CCSD(T) against ωB97M-V": {"on_each_member's_sign": {"agree": 3, "disagree": 0}, "on_each_pair's_order": {"agree": 3, "disagree": 0}, "mean_difference": 0.193, "mean_absolute_difference_as_percent_of_the_mean_size": 2.2, "mean_absolute_difference_in_changes_between_members_as_percent_of_their_mean_size": 20.5}}}, {"quantity": "the threshold at 0 K of dissociative attachment, with the electron on what remains, in eV", "methods_and_checks": ["A threshold is the least energy that an electron has to bring for the parts at rest, with no barrier or resonance calculated, and a negative one means that the step gives out energy. Single points in PySCF, in a triple-zeta basis with diffuse functions (quadruple zeta for CCSD(T)), on ωB97X-D3(BJ) structures, with a shared spin–orbit shift and, unless the value is vertical, zero-point energy. A member may never have been made. Each ion has the lowest form that any start reached. Other isomers weren't searched for, and may lie lower. Thresholds of attachment aren't checked against measurements."], "members": [{"member": "e⁻ + AlEt → Al⁻ + C2H5", "ωB97M-V": 2.5, "PBE0-D3(BJ)": 2.13, "r²SCAN-D4": 1.9, "B2GP-PLYP-D3(BJ)": 2.4, "CCSD(T)": 2.34}, {"member": "e⁻ + AlEt3 → AlEt2⁻ + C2H5", "ωB97M-V": 2.32, "PBE0-D3(BJ)": 2.21, "r²SCAN-D4": 2.12, "B2GP-PLYP-D3(BJ)": 2.3, "CCSD(T)": 2.21}], "agreement": {"margin": 0.05, "all methods": {"on_each_member's_sign": {"agree": 2, "disagree": 0}, "on_each_pair's_order": {"agree": 0, "disagree": 1}}, "PBE0-D3(BJ) against ωB97M-V": {"on_each_member's_sign": {"agree": 2, "disagree": 0}, "on_each_pair's_order": {"agree": 0, "disagree": 1}, "mean_difference": -0.24, "mean_absolute_difference_as_percent_of_the_mean_size": 10.0, "mean_absolute_difference_in_changes_between_members_as_percent_of_their_mean_size": 144.4}, "r²SCAN-D4 against ωB97M-V": {"on_each_member's_sign": {"agree": 2, "disagree": 0}, "on_each_pair's_order": {"agree": 0, "disagree": 1}, "mean_difference": -0.4, "mean_absolute_difference_as_percent_of_the_mean_size": 16.6, "mean_absolute_difference_in_changes_between_members_as_percent_of_their_mean_size": 222.2}, "B2GP-PLYP-D3(BJ) against ωB97M-V": {"on_each_member's_sign": {"agree": 2, "disagree": 0}, "on_each_pair's_order": {"agree": 1, "disagree": 0}, "mean_difference": -0.06, "mean_absolute_difference_as_percent_of_the_mean_size": 2.5, "mean_absolute_difference_in_changes_between_members_as_percent_of_their_mean_size": 44.4}, "CCSD(T) against ωB97M-V": {"on_each_member's_sign": {"agree": 2, "disagree": 0}, "on_each_pair's_order": {"agree": 1, "disagree": 0}, "mean_difference": -0.135, "mean_absolute_difference_as_percent_of_the_mean_size": 5.6, "mean_absolute_difference_in_changes_between_members_as_percent_of_their_mean_size": 27.8}}}]}